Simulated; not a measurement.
{"formula": "La2NiPd3Ga4", "space_group": "P-4m2", "property": "Bader charges", "method": {"name": "r²SCAN, with Bader's analysis of the density", "program": "our DFT code", "known_error": "In our tests on over 100 crystals, our DFT code's and VASP's mean charges of an element differed by 0.01 e in the median, and by about 0.3 e at most, in perchlorates, where our DFT code's match a calculation with all the electrons."}, "notes": ["Sites are numbered by element in the order of the structure's list, and are given only where an element's atoms differ by 0.05 e or more.", "A Bader charge is not an oxidation state: in a salt it's usually smaller, and in an alloy it also counts how the atoms share the space.", "Our own script averages the atoms' charges, and gives any maximum of the density on a bond between two like atoms of a non-metal or metalloid to those atoms.", "Electrons between the atoms, as in an electride, count as an atom's unless the density has a maximum there."], "structure": {"cell": {"a": 4.407, "c": 9.853}, "sites": [["La", "2g", 0, 0.5, 0.2438], ["Ni", "1a", 0, 0, 0], ["Pd", "1b", 0.5, 0.5, 0], ["Pd", "2g", 0, 0.5, 0.6315], ["Ga", "1c", 0.5, 0.5, 0.5], ["Ga", "1d", 0, 0, 0.5], ["Ga", "2g", 0, 0.5, 0.8864]], "relaxed_in": "r²SCAN", "starting_structure": "a calculated one from the Alexandria database"}, "values": {"mean_charges_e": {"La": 1.59, "Ni": -0.5, "Pd": -1.02, "Ga": 0.09}, "charges_of_unlike_sites_e": {"Pd1": -0.87, "Pd2": -1.09, "Ga1": 0.13, "Ga2": 0.13, "Ga3": 0.05}, "mean_basin_volumes_Å3": {"La": 21.9, "Ni": 16.5, "Pd": 21.9, "Ga": 16.3}}, "ground_state": {"method": "r²SCAN", "program": "our DFT code", "energy_above_hull_meV_per_atom": 16, "magnetic_order": "none"}, "run_times": {"this_property": ["Our DFT code, r²SCAN single point with Bader charges (10 atoms, 486 k-points): 53 s on 4 vCPUs (AMD EPYC)."]}}